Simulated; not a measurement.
{"formula": "K3ReTeO8", "space_group": "R3m", "property": "electric field gradients and quadrupole couplings", "method": {"name": "r²SCAN", "program": "dft", "known_error": "In our tests on 74 crystals, 83 quadrupole couplings of various elements lay typically 10% from the measured ones, and within 25% four times in five, though small ones can be far off."}, "notes": ["The gradients are for atoms at rest. Vzz is the tensor's principal value of largest size. A coupling is the size of eQVzz/h, for the isotope's tabulated quadrupole moment Q (Stone, IAEA, INDC(NDS)-0833, 2021). A site's number counts its element's sites in the structure's order. The gradients are calculated with harder PAW data than usual, which can change the gradients at elements other than Re by about a tenth.", "Spin–orbit coupling is left out, which can move the gradients at and beside Re and Te. In our tests it moved some heavy elements' by next to nothing, and Bi's in Bi₂Se₃ by over half.", "The remaining notes are on the crystal's structure and ground state.", "The gap in r²SCAN is typically 20 to 30% too narrow, by our tests."], "structure": {"cell": {"a": 6.074, "c": 21.297}, "sites": [["K", "3a", 0, 0, 0], ["K", "3a", 0, 0, 0.1884], ["K", "3a", 0, 0, 0.3922], ["Re", "3a", 0, 0, 0.5975], ["Te", "3a", 0, 0, 0.7897], ["O", "3a", 0, 0, 0.5165], ["O", "3a", 0, 0, 0.8754], ["O", "9b", 0.1623, 0.8377, 0.7602], ["O", "9b", 0.1781, 0.8219, 0.2911]], "relaxed_in": "r²SCAN", "starting_structure": "a calculated one, made by putting other elements into a structure from the Materials Project or the Crystallography Open Database and relaxing it with the learned potential PET-OMat"}, "values": {"sites": {"K1": {"Vzz_1e21_V_per_m2": -3.14, "asymmetry": 0.0, "isotope": "39K", "quadrupole_coupling_size_MHz": 4.57, "highest_NQR_line_MHz": 2.29}, "K2": {"Vzz_1e21_V_per_m2": -2.88, "asymmetry": 0.0, "isotope": "39K", "quadrupole_coupling_size_MHz": 4.2, "highest_NQR_line_MHz": 2.1}, "K3": {"Vzz_1e21_V_per_m2": -1.17, "asymmetry": 0.0, "isotope": "39K", "quadrupole_coupling_size_MHz": 1.7, "highest_NQR_line_MHz": 0.852}, "Re": {"Vzz_1e21_V_per_m2": 0.167, "asymmetry": 0.0, "Vzz_axis": "along c (towards a neighbouring O)", "isotope": "187Re", "quadrupole_coupling_size_MHz": 7.81, "highest_NQR_line_MHz": 2.34}, "Te": {"Vzz_1e21_V_per_m2": -0.056, "asymmetry": 0.0}, "O1": {"Vzz_1e21_V_per_m2": 2.37, "asymmetry": 0.0, "isotope": "17O", "quadrupole_coupling_size_MHz": 1.47, "highest_NQR_line_MHz": 0.44}, "O2": {"Vzz_1e21_V_per_m2": 14.4, "asymmetry": 0.0, "isotope": "17O", "quadrupole_coupling_size_MHz": 8.9, "highest_NQR_line_MHz": 2.67}, "O3": {"Vzz_1e21_V_per_m2": 14.2, "asymmetry": 0.04, "isotope": "17O", "quadrupole_coupling_size_MHz": 8.76, "highest_NQR_line_MHz": 2.63}, "O4": {"Vzz_1e21_V_per_m2": 2.64, "asymmetry": 0.21, "isotope": "17O", "quadrupole_coupling_size_MHz": 1.63, "highest_NQR_line_MHz": 0.485}}}, "ground_state": {"method": "r²SCAN", "program": "dft", "energy_above_hull_meV_per_atom": 21, "magnetic_order": "none"}, "notes_on_the_results": {"notes": ["By Löwdin's projections, Re's d orbitals hold 4.61 electrons, and dxy + dx²−y² − (dxz + dyz)/2 − dz² is 0.00, with z along the axis of Vzz. These counts move charge from anions to cations, so they compare only between sites with like neighbours, and to about 0.03 electron. A positive imbalance makes Vzz more positive, but uneven p orbitals, which aren't counted, often outweigh it."]}, "run_times": {"this_property": ["r²SCAN single point with electric field gradients (13 atoms, 196 k-points, 800 eV cutoff): 81 s on 4 vCPUs (Intel Xeon).", "r²SCAN single point (13 atoms, 196 k-points): 39 s on 4 vCPUs (Intel Xeon).", "Together these used 8.0 vCPU-minutes."]}}